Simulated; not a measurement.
{"formula": "InTiTaO6", "space_group": "P-31c", "property": "electric field gradients and quadrupole couplings", "method": {"name": "r²SCAN", "program": "dft", "known_error": "In our tests on 74 crystals, 83 quadrupole couplings of various elements lay typically 10% from the measured ones, and within 25% four times in five, though small ones can be far off."}, "notes": ["The gradients are for atoms at rest. Vzz is the tensor's principal value of largest size. A coupling is the size of eQVzz/h, for the isotope's tabulated quadrupole moment Q (Stone, IAEA, INDC(NDS)-0833, 2021).", "Spin–orbit coupling is left out, which can move the gradients at and beside In and Ta. In our tests it moved some heavy elements' by next to nothing, and Bi's in Bi₂Se₃ by over half.", "The remaining notes are on the crystal's structure and ground state.", "In a wide-gap oxide of Ti, V, Nb, Ta, Mo or W, the gap in r²SCAN is typically 0 to 15% below the measured edge of absorption, by our tests."], "values": {"sites": {"In": {"Vzz_1e21_V_per_m2": 0.153, "asymmetry": 0.0, "Vzz_axis": "along c", "isotope": "115In", "quadrupole_coupling_size_MHz": 2.85, "highest_NQR_line_MHz": 0.474}, "Ti": {"Vzz_1e21_V_per_m2": 1.29, "asymmetry": 0.0, "isotope": "49Ti", "quadrupole_coupling_size_MHz": 7.68, "highest_NQR_line_MHz": 1.65}, "Ta": {"Vzz_1e21_V_per_m2": 14.4, "asymmetry": 0.0, "isotope": "181Ta", "quadrupole_coupling_size_MHz": 1100, "highest_NQR_line_MHz": 236}, "O": {"Vzz_1e21_V_per_m2": 4.67, "asymmetry": 0.42, "isotope": "17O", "quadrupole_coupling_size_MHz": 2.89, "highest_NQR_line_MHz": 0.84}}}, "structure": {"cell": {"a": 5.138, "c": 9.156}, "sites": [["In", "2b", 0, 0, 0], ["Ti", "2c", "1/3", "2/3", 0.25], ["Ta", "2d", "2/3", "1/3", 0.25], ["O", "12i", 0.0032, 0.3544, 0.135]], "relaxed_in": "r²SCAN", "starting_structure": "a calculated one from the Alexandria database"}, "ground_state": {"method": "r²SCAN", "program": "dft", "energy_above_hull_meV_per_atom": 41, "magnetic_order": "none"}, "notes_on_the_results": {"notes": ["By Löwdin's projections, In's p orbital along the axis of Vzz holds 0.37 electrons, and the two across it 0.38 each on average. These counts move charge from anions to cations, so they compare only between sites with like neighbours, and to about 0.03 electron. In our tests an imbalance of under 0.2 electron followed the gradient poorly."]}, "run_times": {"this_property": ["r²SCAN single point with electric field gradients (18 atoms, 256 k-points): 13 s on 4 vCPUs (AMD EPYC).", "r²SCAN single point (18 atoms, 256 k-points): 22 s on 4 vCPUs (AMD EPYC).", "Together these used 2.3 vCPU-minutes."]}}